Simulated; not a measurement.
{"formula": "CsCuUS3", "space_group": "Cmcm", "property": "a calculation that gave no result", "of": {"calculation": "harmonic phonons", "settings": {"functional": "r2SCAN", "listed": true}}, "method": {"name": "harmonic phonons, for the crystal as relaxed in r²SCAN+rVV10", "program": "dft"}, "notes": ["The remaining notes are on the crystal's structure and ground state.", "A partly filled 5f shell has several states in r²SCAN, and a calculation can end in one that is up to 0.1 eV per atom above the lowest, with another gap and another ranking of the magnetic orders.", "The ground state's moments on uranium are the spins alone, without the orbital moments that spin–orbit coupling brings. The real moments on uranium, and their order, may be quite different, or they may vanish.", "r²SCAN puts the filled 5f levels of uranium too high and the empty ones too low, so the real gap may be much wider than r²SCAN's.", "r²SCAN+rVV10 can choose the wrong magnetic order, or give one to a crystal that really has none."], "caution": "Some of these results are doubtful; see the notes after them.", "structure": {"cell": {"a": 3.979, "b": 15.177, "c": 10.36}, "sites": [["Cs", "4c", 0, 0.2606, 0.25], ["Cu", "4c", 0, 0.5364, 0.25], ["U", "4a", 0, 0, 0], ["S", "4c", 0, 0.9495, 0.25], ["S", "8f", 0, 0.3843, 0.5613]], "relaxed_in": "r²SCAN+rVV10", "starting_structure": "a measured one from the Crystallography Open Database"}, "ground_state": {"method": "r²SCAN+rVV10", "program": "dft", "energy_above_hull_meV_per_atom": 0, "magnetic_order": "ferromagnetic", "kind_of_order_is_decided_in_this_method": false}, "notes_on_the_results": {"notes": ["The spectrum isn't settled, since in the runs for the forces the crystal didn't keep the energy or the gap with which it relaxed.", "The remaining notes are on the crystal's structure and ground state.", "The magnetic order is undecided, since the states that were compared may fill their orbitals differently."]}, "run_times": {"this_calculation": ["r²SCAN+rVV10 single point (12 atoms, 192 k-points, spin-polarised): 4.7 min on 16 vCPUs (AMD EPYC)."]}}